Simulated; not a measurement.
{"formula": "YbCl2", "space_group": "Pbca", "property": "relaxed structure and formation energy", "method": {"name": "r²SCAN", "program": "our DFT code", "known_error": "On oxides and halides in our tests, it missed measured formation enthalpies by 0.07 eV per atom and volumes by 1% on average."}, "notes": ["The values with spin–orbit coupling rest on a further run, with no atom moved. All the others leave it out. In our tests on six compounds, our DFT code and VASP differed by 0.01 eV per atom on average in the coupling's effect on the formation energy.", "The hull is built from a list of measured and predicted phases of these elements, in the same method. Most of those were relaxed by a learned potential and then loosely by DFT, which in a few left the potential's cell as it was.", "A label such as Cl1 counts that element's sites, in the structure's order.", "The formation energy is relative to fcc Yb and Cl₂ molecules.", "r²SCAN binds trivalent Yb too weakly, by about 0.6 eV for each Yb atom beyond its usual error, and divalent YbCl₂ by 0.4, in our tests against measurement.", "With spin–orbit coupling a gap in r²SCAN is usually too narrow, so it needn't be nearer the real one than the gap without."], "caution": "Some of these results are doubtful; see the notes after them.", "values": {"formation_energy_eV_per_atom": -2.619, "energy_above_hull_meV_per_atom": 0, "cohesive_energy_eV_per_atom": 4.16, "band_gap_eV": 1.34, "gap_is_direct": true, "least_direct_gap_eV": 1.34, "density_g_per_cm3": 5.44, "volume_Å3_per_atom": 24.83, "magnetic_order": "none", "formation_energy_with_spin_orbit_eV_per_atom": -2.577, "band_gap_with_spin_orbit_eV": 0.81, "least_direct_gap_with_spin_orbit_eV": 0.81, "dimensions_of_bonding": 3, "is_polar": false, "nearest_neighbours_Å": {"Yb–Cl": 2.74}, "neighbours": {"Yb": "7 Cl at 2.74 to 2.87 Å", "Cl1": "4 Yb at 2.83 to 2.87 Å", "Cl2": "3 Yb (1 at 2.74, 1 at 2.76 and 1 at 2.84 Å)"}, "lowest_mixture_of_other_formulas": [{"formula": "Yb8Cl17", "space_group": "C2/c", "share_of_atoms": 0.98, "formation_energy_eV_per_atom": -2.651, "structure_is_from": "the Materials Project"}, {"formula": "Yb", "space_group": "Im-3m", "share_of_atoms": 0.02, "formation_energy_eV_per_atom": -0.024, "lies_below_the_elements_reference": true, "structure_is_from": "the Materials Project"}], "energy_above_that_mixture_meV_per_atom": -20}, "measured": ["Measured: density 5.27 g/cm³.", "Measured: formation enthalpy -191.1 kcal/mol (298 K).", "Measured: formation enthalpy -2.67 eV/atom (orthorhombic).", "Measured: volume 25.61 Å³/atom (diffraction)."], "structure": {"cell": {"a": 6.647, "b": 13.002, "c": 6.896}, "sites": [["Yb", "8c", 0.23, 0.1115, 0.0465], ["Cl", "8c", 0.0028, 0.0303, 0.7357], ["Cl", "8c", 0.1479, 0.706, 0.3858]], "relaxed_in": "r²SCAN", "before_relaxation": {"source": "a calculated one from the Materials Project", "space_group": "Pbca", "cell": {"a": 6.635, "b": 13.047, "c": 6.851}, "sites": [["Yb", "8c", 0.2323, 0.1123, 0.0446], ["Cl", "8c", 0.0001, 0.0276, 0.7378], ["Cl", "8c", 0.1372, 0.7086, 0.379]]}}, "notes_on_the_results": {"notes": ["DFT reaches this structure both by itself and after a learned potential has taken the relaxation's first steps. No distortion of lower symmetry was looked for, except any that an order of spins or orbitals brings, so the crystal may be unstable against one.", "Through its 7 Cl, Yb shares edges with 6 Yb, and corners with 6 Yb.", "Another structure of this formula, one built by analogy with a form of CaCl₂, in space group Pnnm, lies 6 meV per atom above the crystal.", "The relaxed crystal is itself among the listed phases, one from the Materials Project, and the Materials Project or the COD lists a sample in its space group.", "No moments survive from a start with parallel spins.", "The band gap is direct, at Γ. The valence bands are as high at the zone-boundary point k = (0.5, 0, 0), to within 0.01 eV. r²SCAN puts ytterbium's filled 4f states too high, so the real gap may be much wider than r²SCAN's. Here k is in the reciprocal axes of the conventional cell.", "Its band edges weren't searched for again with spin–orbit coupling, so its gap with that may be too wide."]}, "run_times": {"relaxation_and_ground_state": ["Our DFT code, r²SCAN single point, 3 runs (24 atoms, 18 k-points): from 11 s to 1.7 min (spin-polarised) on 4 vCPUs (AMD EPYC), summing to 3.5 min.", "Our DFT code, r²SCAN single point (24 atoms, 64 k-points): 17 s on 16 vCPUs (AMD EPYC).", "Our DFT code, r²SCAN relaxation, 2 runs (24 atoms, 18 k-points): 18 s (4 steps) and 36 s (7 steps) on 16 vCPUs (AMD EPYC).", "Our DFT code, r²SCAN single point with band energies, 2 runs (24 atoms, 18 k-points): 12 s (bands at 20 k-points) and 18 s (bands at 48 k-points) on 16 vCPUs (AMD EPYC).", "Our DFT code, r²SCAN+SOC single point with band energies (24 atoms, 18 k-points, bands at 14 k-points): 2.5 min on 16 vCPUs (AMD EPYC).", "Together these used 81 vCPU-minutes."]}}